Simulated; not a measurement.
{"property": "adsorption energy", "adsorbate": "Zr(NEtMe)4", "adsorbate_name": "tetrakis(ethylmethylamido)zirconium", "adsorbate_formula": "C12H32N4Zr", "surface": "bare Ir(111)", "series": ["Adsorption of compounds of Zr on bare Ir(111), changing the ligands", "Adsorption of Zr(NEtMe)4 on the close-packed faces of bare metals, changing the metal"], "definition": "The energy of the slab with one adsorbate, less those of the relaxed clean slab and the free adsorbate, so that a negative one means binding. It has no zero-point, thermal or spin–orbit term.", "method": "Plane-wave PAW DFT, with a dipole correction and Gaussian smearing of 0.2 eV, extrapolated to none. r²SCAN+rVV10 relaxed the slabs at a cutoff of 570 eV with a shifted 2×2 mesh, and their energies are single points with a shifted 3×3 mesh. rev-vdW-DF2 and vdW-DF2 each relaxed the lowest structure and its references again, with no search of its own (so a looser form may be lower in it) and with the slab scaled to its own lattice, at 510 eV (570 for vdW-DF2). The free adsorbate is in a box, at Γ with 0.01 eV of smearing, relaxed from a conformer that the learned potential OrbMol chose. The DFT code's cutoffs are the middle of a smooth edge, and its single points have its search for lower electronic states. The slab's runs have no spin.", "slab": "The slab was cut from the bulk crystal, with 4 atomic layers. The lowest 2 are held at the bulk's places. Its pattern was then repeated in a wider cell. Its cell has 100 Ir, and one adsorbate on one side, which is 0.63 per nm².", "search": "The learned potential PET-MAD with D3 and another learned potential proposed poses from 240 starts and 48 further moves. DFT took a few steps in 6 trials, and went on to relax 4. The search was for the whole molecule, and didn't look for its reactions, whose products may lie much lower. Starts were put in contact, so a barrier may lie between the gas and a structure here.", "known_errors": "Against 16 measured energies of NH₃ and small organic molecules on Cu, Ag, Au and Pt, r²SCAN+rVV10 failed our check. It missed them by 0.22 eV on average (31% of their mean), always binding too strongly, and changes between like cases by 0.22 eV (42%). The other methods' errors in the energies were 11% in rev-vdW-DF2, 34% in vdW-DF2 and 55% in RPBE (4 cases). None of those adsorbates had Zr. Against the RPA on its own structures, on Cu, Ru, Mo and TiN, r²SCAN+rVV10 bound molecules more strongly by 0.42 eV on average (44%, in 38 cases), and atoms and radicals by 0.45 eV (12%, in 17). rev-vdW-DF2 did so by 21% and 13%. In 70 random cases, two searches that were at least as thorough as this one differed by over 0.05 eV in five (by up to 1.2 eV, or about 50%), and in a sixth only one of them found a minimum with the molecule whole. So a lower structure is missed in a few per cent or more. In 25 cases, 1.3 to 2 times the area moved the energy by 0.02 eV on average (1%), and 0.19 at most. On ten metallic faces two more held layers moved CO's and O's energies by 0.06 eV on average (2%), and by 0.13 at most. ", "adsorption_energy_eV": {"r²SCAN+rVV10": -3.97, "rev-vdW-DF2": -3.27, "vdW-DF2": -1.99}, "agreement": "The 3 functionals agree on the sign. They span 1.98 eV, or 50% of r²SCAN+rVV10's value.", "log10_of_the_desorption_rate_per_s": {"about": "Only an estimate, which takes the binding energy for the barrier. Its prefactor of 1e16 per second is assumed, and could be off by two or three powers of ten. Each 0.1 eV of error in the energy is about another, and r²SCAN+rVV10 mostly binds too strongly, so the true rate is probably higher, and may lie outside the range. A reaction may come first.", "150 °C": {"r²SCAN+rVV10": -31, "range_over_the_functionals": [-31, -8]}, "300 °C": {"r²SCAN+rVV10": -19, "range_over_the_functionals": [-19, -1]}}, "in_r²SCAN+rVV10": {"geometry": {"about": "A bond here is a distance within 0.4 Å of the sum of two covalent radii, or 0.3 Å with H.", "binding": "Its Zr is bonded to 2 Ir of the surface; 2 of its N are each bonded to 1 Ir of the surface.", "bonds_to_the_surface": {"adsorbate Zr (which had bonds to 4 N) to surface Ir": {"ang": [2.87, 2.98], "bond_index_ICOBI": [0.4, 0.27]}, "adsorbate N (which had bonds to 2 C and 1 Zr) to surface Ir": {"ang": [2.13, 2.13], "bond_index_ICOBI": [0.5, 0.49]}}, "height_of_its_lowest_N_over_the_outermost_Ir_ang": 2.28, "its_most_changed_bonds_free_and_adsorbed_ang": {"Zr–N": [[2.072, 2.421], [2.063, 2.405], [2.054, 2.062], [2.076, 2.079]], "C–N": [[1.449, 1.474], [1.45, 1.473], [1.446, 1.466], [1.45, 1.467]], "C–H": [[1.104, 1.118], [1.103, 1.117], [1.101, 1.09], [1.099, 1.093]]}, "largest_move_in_the_slab_but_for_H_ang": {"Ir": 0.18}, "shortest_distance_to_its_periodic_images_ang": 4.76}, "parts_of_the_energy_eV": {"straining_the_slab": 0.38, "straining_the_adsorbate": 3.16, "between_its_periodic_images_without_the_slab": -0.01, "joining_the_two_in_those_shapes": -7.5}, "rVV10's_term_within_the_whole_eV": -1.69, "bader_charges_e": {"net_on_the_adsorbate's_atoms": 0.49, "at_its_closest_bonds_before_and_after": {"adsorbate Zr (which had bonds to 4 N)": [2.37, 2.29], "adsorbate N (which had bonds to 2 C and 1 Zr)": [-1.26, -1.09], "surface Ir": [-0.07, -0.34]}}, "dipole_of_the_free_adsorbate_debye": 0.41, "work_function_clean_and_covered_eV": [5.62, 4.06], "d_band_centre_of_the_clean_site_from_the_fermi_level_eV": {"Ir": -2.31}, "other_relaxed_structures": [{"binding": "Its Zr is bonded to 1 Ir of the surface; 3 of its N are each bonded to 1 Ir of the surface.", "closest_bonds": ["adsorbate Zr (which had bonds to 4 N) to surface Ir, 2.87 Å", "adsorbate N (which had bonds to 2 C and 1 Zr) to surface Ir, 2.20 Å"], "energy_from_the_same_zero_eV": -3.92}, {"binding": "Its Zr is bonded to 1 Ir of the surface; 2 of its N are each bonded to 1 Ir of the surface; 1 of its H is bonded to 1 Ir of the surface.", "closest_bonds": ["adsorbate Zr (which had bonds to 4 N) to surface Ir, 2.95 Å", "adsorbate N (which had bonds to 2 C and 1 Zr) to surface Ir, 2.17 Å"], "energy_from_the_same_zero_eV": -3.88}, {"binding": "It is split into C9H24N3Zr (bonded to the surface's Ir) and C3H8N (bonded to the surface's Ir). Within the adsorbate 1 Zr–N bond opened.", "energy_from_the_same_zero_eV": -3.88}], "structure": {"about": "In Å, from the slab's nearest atom, with z along the outward normal.", "cell_ang": [[13.555, 0.0, 0.0], [-6.777, 11.739, 0.0], [0.0, 0.0, 31.0]], "adsorbate": ["Zr -2.11 1.10 2.42", "C -5.66 1.68 4.07", "C -5.39 1.67 2.57", "N -4.15 2.33 2.12", "C -4.14 3.70 2.65", "H -4.80 1.32 4.63", "H -5.94 2.67 4.43", "H -6.49 1.01 4.27", "H -6.26 2.15 2.06", "H -5.37 0.63 2.21", "H -3.24 4.22 2.32", "H -5.03 4.26 2.30", "H -4.16 3.68 3.74", "C -1.99 4.27 5.28", "C -1.79 2.82 4.84", "N -1.25 2.63 3.49", "C -0.16 3.55 3.23", "H -2.53 4.86 4.54", "H -1.04 4.76 5.47", "H -2.56 4.28 6.21", "H -1.14 2.34 5.58", "H -2.76 2.30 4.90", "H -0.50 4.59 3.21", "H 0.27 3.36 2.24", "H 0.64 3.46 3.98", "C -4.86 -1.91 3.69", "C -3.44 -1.61 3.24", "N -2.87 -0.34 3.71", "C -2.78 -0.36 5.16", "H -5.56 -1.15 3.33", "H -4.95 -1.97 4.77", "H -5.18 -2.87 3.26", "H -2.78 -2.44 3.56", "H -3.42 -1.62 2.14", "H -2.07 0.39 5.53", "H -2.44 -1.34 5.51", "H -3.75 -0.17 5.65", "C 0.22 -1.63 4.10", "C 0.02 -1.44 2.60", "N 0.00 -0.05 2.13", "C 1.17 0.64 2.68", "H -0.04 -2.66 4.36", "H -0.41 -0.96 4.68", "H 1.26 -1.47 4.39", "H -0.90 -1.93 2.27", "H 0.85 -1.98 2.08", "H 2.10 0.07 2.46", "H 1.08 0.74 3.77", "H 1.29 1.63 2.25"], "nearest_atoms_of_the_slab": ["Ir 0.00 0.00 0.00", "Ir -4.07 2.35 -0.01", "Ir -6.80 2.35 -0.18", "Ir 1.37 -2.36 -0.18", "Ir -5.43 -0.03 -0.19", "Ir -4.07 -2.36 -0.19", "Ir -1.38 -2.37 -0.19", "Ir 1.36 2.37 -0.19", "Ir -5.43 4.71 -0.19", "Ir -2.70 4.71 -0.18", "Ir 2.73 -0.01 -0.18", "Ir 0.00 4.71 -0.18", "Ir -2.72 -0.02 -0.15", "Ir -1.34 2.38 -0.16", "Ir -8.14 -0.01 -0.18", "Ir 0.00 -4.70 -0.18", "Ir 2.71 4.70 -0.18", "Ir 4.07 2.35 -0.18", "Ir -6.78 -2.36 -0.18", "Ir -4.07 7.05 -0.18", "Ir -8.14 4.70 -0.18"]}}, "as_the_other_functionals_relaxed_it": {"rev-vdW-DF2": {"lattice_longer_by_percent": 0.6, "bond_from_its_Zr_to_Ir_ang": 2.88}, "vdW-DF2": {"lattice_longer_by_percent": 4.0, "bond_from_its_Zr_to_Ir_ang": 3.04}}, "orbital_levels_from_the_vacuum_eV": {"about": "An empty level within 1.2 eV of the vacuum is left out.", "r²SCAN+rVV10": {"free_adsorbate": {"highest_filled": -4.65}}}, "runs_below": "They are those on the slab with its adsorbate, and any that ran out of memory. The references' had like inputs, and are left out with their warnings. The first steps were stopped after six on purpose, which the DFT code can call a failure.", "run_times": ["relaxations with a learned potential, and not DFT (149 atoms): 76 s on one shared H100.", "search for poses with the learned potential PET-MAD-S 1.6.0 and D3 (149 atoms): 2,084 s on 16 vCPUs (AMD EPYC).", "run in the DFT code that needed more memory, 8 runs: 147 to 818 s each on 8 vCPUs (AMD EPYC, Intel Xeon).", "r²SCAN+rVV10 first steps from several poses in the DFT code, 2 runs (149 atoms): 1,793 to 1,874 s each on 16 vCPUs (Intel Xeon).", "r²SCAN+rVV10 relaxation, 4 runs (149 atoms): 734 to 3,099 s each on 16 vCPUs (AMD EPYC, Intel Xeon).", "r²SCAN+rVV10 single point, 4 runs (149 atoms): 389 to 1,255 s each on 32 vCPUs (AMD EPYC, Intel Xeon).", "rev-vdW-DF2 relaxation (149 atoms): 1,166 s on 16 vCPUs (Intel Xeon).", "rev-vdW-DF2 single point (149 atoms): 183 s on 32 vCPUs (Intel Xeon).", "vdW-DF2 relaxation (149 atoms): 522 s on 16 vCPUs (AMD EPYC).", "vdW-DF2 single point (149 atoms): 320 s on 32 vCPUs (Intel Xeon)."]}